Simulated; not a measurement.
{"fragment": "CH3CH2OH", "formula": "C2H6O", "covered_by": "(MeCp)*, 3 in the cell, or 1.9 a nm²", "abbreviations": {"MeCp": "methylcyclopentadienyl, C6H7"}, "face": "Ru(0001)", "about": "Part of a network of reactions for the thermal atomic layer deposition of Ru on itself. The slab was cut from the crystal at rev-vdW-DF2's lattice (a = 2.711, c = 4.276 Å), and is 6.4 Å thick, with its lowest 50% of atoms held. In rev-vdW-DF2's tests of this slab with Cl, CO and an adatom, a finer k-mesh than the energies' moved an energy of adsorption by up to 0.01 eV (0.5%), a wider cell (where the site was the same) by 0.01 eV (0.6%), and more held layers by 0.07 eV (3.3%), where the percentages are of those energies' mean size.", "method": "Plane-wave PAW DFT in our DFT code. rev-vdW-DF2 made the structures and vibrations, from starts that learned potentials proposed, and r²SCAN+rVV10, optB88-vdW and RPBE are single points on those structures. optB88-vdW is close kin to rev-vdW-DF2, so their agreement shows little. RPBE has no dispersion, so it binds large fragments too weakly, to the slab and to each other. A star marks what is adsorbed. Energies are electronic, with no zero-point energy unless they say so. PET-MAD ran with D3 dispersion. The slab is Ru100, with its lowest 50 atoms held, in a cell of 1.59 nm² by 25 Å, with a dipole correction. Its k-mesh is 2×2 shifted for structures and 3×3 shifted for energies, which are extrapolated from a Gaussian smearing of 0.2 eV. Each energy had a search for lower electronic states. rev-vdW-DF2's also tested for a magnet, and the other methods have spin only where it found one. In a bond or a structure the slab's atoms are marked (s) and the layer's (l), and z is from the slab's highest atom under the layer alone. Atoms count as bonded within 1.22 times the sum of their covalent radii plus 0.1 Å, and hollows of different stacking aren't told apart. Wavenumbers are with the slab held still, so by the reduced mass the stretch of a bond to one of its atoms is too low, by up to about half where that atom is much the lighter. The layer is held still too, so the stretch of a heavy atom's bond to one of its light atoms can be several times too low. The layer's copies are spectators, and whatever the equation names is added to them. Every structure has that same count, which stay whole on the slab but are arranged anew, and its energy is taken against the layer alone, as its own search arranged it, which needn't be the lowest way. What is added can squeeze the spectators into the rest of a small cell, which can cost more than on a wide face at this coverage. Only a metal atom that is added, bare or in a complex, may bond to spectators, and not if one of its ligands is their like. Any other bond to one counts as another species, and so as another step. Whether such a layer would form, or last at a process's temperature, isn't tested here.", "the_layer_alone_in_rev-vdW-DF2": {"copies_by_their_bonds": {"C to 1 Ru (×5)": 2, "C to 1 Ru (×4); C to 2 Ru": 1}}, "known_errors": ["Against 9 binding energies of H, O and small molecules on Ru, Rh and Ir, derived from measurements, the mean absolute error was 0.33 eV (29% of the mean size) in rev-vdW-DF2, 0.49 (43%) in r²SCAN+rVV10, 0.33 (29%) in optB88-vdW and 0.29 (25%) in RPBE. In rev-vdW-DF2, all of them were too strong. RPBE's error is mostly that of NH₃ and two alkanes, which it binds too weakly or not at all. In rev-vdW-DF2, 7 differences between them of over 0.2 eV (0.61 on average) were 25% off, and 100% had the right sign. So rev-vdW-DF2 missed our pass mark (0.2 eV and 25%, with differences under 50% off and 85% right in sign). Trends between faces are barely tested. No measured case had a halogen, a precursor or a large ligand, or was on Mo or a compound.", "That check is of clean faces. Among spectators only two values were checked, water's binding among O on Ru and CO's barrier to burning among O on Rh (with 0.44 of a layer, against the measured 0.5), and the mean absolute error was 0.18 eV (20% of the mean size) in rev-vdW-DF2, 0.33 (37%) in r²SCAN+rVV10, 0.18 (21%) in optB88-vdW and 0.27 (30%) in RPBE. These are too few for a pass.", "A lower arrangement may exist. A fragment that is no step's reactant has seldom had such a start.", "Of 161 random states and tops on covered faces, a search twice as long from another seed found one lower by over 0.1 eV for 29 (18%), by 1.12 eV at most, and only a higher one for 25. It found one for 1 of the 2 that had none.", "In 14 random cases with no spin in the narrower cells, VASP's r²SCAN+rVV10 gave the saddles' heights over their two ends within 0.008 eV of this program's on average (1.0% of their mean size), and 0.04 eV at worst."], "search": "The learned potential PET-MAD relaxed 73 starts, and then 32 changes to the lowest. Another learned potential relaxed the lowest again. DFT relaxed 4 of the proposed structures.", "reaction": "CH3CH2OH(g) → CH3CH2OH*", "its_energy_eV": {"covered": {"rev-vdW-DF2": -0.74, "r²SCAN+rVV10": -0.9, "optB88-vdW": -0.82, "RPBE": 0.2, "range": "1.10 eV, 165% of their mean size (0.16 eV without RPBE)", "signs": "differ, but only by RPBE's"}, "clean": {"rev-vdW-DF2": -0.83, "r²SCAN+rVV10": -1.02, "optB88-vdW": -0.88, "RPBE": -0.03}}, "rise_from_the_clean_face_eV": {"rev-vdW-DF2": 0.09, "r²SCAN+rVV10": 0.11, "optB88-vdW": 0.06, "RPBE": 0.23, "range": "0.17 eV, 139% of their mean size (0.05 eV without RPBE)", "signs": "agree"}, "in_rev-vdW-DF2": {"bonded": "O to 1 Ru", "bonded_on_the_clean_face": "O to 1 Ru", "bonds_to_the_slab_Å": {"O8–Ru(s)": [2.37]}, "own_bonds_Å": {"C1–H2": 1.1, "C1–H3": 1.11, "C1–H4": 1.1, "C1–C5": 1.51, "C5–H6": 1.11, "C5–H7": 1.1, "C5–O8": 1.45, "O8–H9": 0.99}, "bader_charge_e": -0.05, "bader_charges_e": {"C1": 0.02, "H2": -0.0, "H3": 0.0, "H4": 0.0, "C5": 0.45, "H6": 0.01, "H7": 0.0, "O8": -1.06, "H9": 0.52}, "work_function_eV": {"the_layer_alone": 3.84, "with_it": 3.61}, "wavenumbers_cm-1": "60 82 110 119 155 205 284 412 555 781 846 1004 1036 1124 1208 1248 1340 1381 1414 1425 1441 2841 2862 2940 2974 3009 3264", "to_the_nearest_spectators_Å": ["H3–H(l) 2.44", "H3–H(l) 2.51", "O8–H(l) 2.60"], "structure_Å": "C1 0.00 0.00 3.39; H2 -0.59 0.77 3.92; H3 -0.52 -0.26 2.45; H4 0.05 -0.90 4.02; C5 1.39 0.49 3.08; H6 1.96 -0.28 2.52; H7 1.95 0.75 4.00; O8 1.29 1.69 2.27; H9 2.21 1.98 2.04; Ru(s) 0.96 1.57 -0.07; H(l) -1.20 -2.60 2.55; H(l) -2.51 1.26 2.29; H(l) 1.42 4.29 2.27"}, "notes": ["Some of the clean face's values are from a cell of another width."], "run_times": ["a search for a fragment's layers with the learned potential PET-MAD (217 atoms): 6,153 s on 16 vCPUs (AMD EPYC).", "anneals by molecular dynamics, and relaxations with a learned potential, and not DFT (139 atoms): 61 s on one shared H100.", "relaxations with a learned potential, and not DFT, 2 runs (139 to 148 atoms): 2 to 3 s each on one shared H100.", "rev-vdW-DF2 relaxation of a slab in our DFT code, 8 runs (139 to 148 atoms): 289 to 1,711 s each on 16 vCPUs (AMD EPYC, Intel Xeon).", "rev-vdW-DF2 single point on a slab in our DFT code, with a search for lower electronic states, 3 runs (139 to 148 atoms): 61 to 2,311 s each on 16 vCPUs (AMD EPYC, Intel Xeon).", "a search for a fragment's poses with the learned potential PET-MAD (109 atoms): 677 s on 16 vCPUs (AMD EPYC).", "a search for a fragment's poses among spectators with the learned potential PET-MAD (148 atoms): 853 s on 16 vCPUs (Intel Xeon).", "r²SCAN+rVV10 single point on a slab in our DFT code, with a search for lower electronic states, 2 runs (139 to 148 atoms): 364 to 630 s each on 16 vCPUs (AMD EPYC).", "optB88-vdW single point on a slab in our DFT code, with a search for lower electronic states, 2 runs (139 to 148 atoms): 117 to 302 s each on 16 vCPUs (AMD EPYC, Intel Xeon).", "RPBE single point on a slab in our DFT code, with a search for lower electronic states, 2 runs (139 to 148 atoms): 131 to 312 s each on 16 vCPUs (AMD EPYC, Intel Xeon).", "rev-vdW-DF2 force constants of an adsorbate by finite differences in our DFT code, 2 runs (148 atoms): 857 to 1,114 s each on 16 vCPUs (AMD EPYC)."]}